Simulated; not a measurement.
{"formula": "Sr2GdTaO6", "space_group": "C2/m", "property": "electric field gradients and quadrupole couplings", "method": {"name": "r²SCAN", "program": "dft", "known_error": "In our tests on 74 crystals, none a known magnet or with a U, 83 quadrupole couplings lay typically 10% from the measured ones, but small ones can be far off, and in four salts with nearly degenerate d orbitals Fe's Mössbauer splittings were mostly 1.6 to 3 times too large."}, "notes": ["The gradients are for atoms at rest. Vzz is the tensor's principal value of largest size. A coupling is the size of eQVzz/h, for the isotope's tabulated quadrupole moment Q (Stone, IAEA, INDC(NDS)-0833, 2021). A site's number counts its element's sites in the structure's order.", "Spin–orbit coupling is left out, which can move the gradients at and beside Gd and Ta. In our tests it moved some heavy elements' by next to nothing, and Bi's in Bi₂Se₃ by over half.", "The gradient at Gd is less sure than the known error says: in our tests on three metals, Gd's was 0.4 to 1.6 times the measured one.", "The gradients are those of the magnetic state, whose order, uneven filling of the orbitals or slight distortion can give a site a gradient or an asymmetry that the structure's symmetry forbids. Where it makes a site's atoms differ, the largest is given. An NQR line leaves out the hyperfine field of that order, which would split it.", "The remaining notes are on the crystal's structure and ground state.", "In a wide-gap oxide of Ti, V, Nb, Ta, Mo or W, the gap in r²SCAN is typically 0 to 15% below the measured edge of absorption, by our tests.", "r²SCAN can choose the wrong magnetic order, or give one to a crystal that really has none."], "caution": "Some of these results are doubtful; see the notes after them.", "structure": {"cell": {"a": 10.093, "b": 5.884, "c": 5.915, "beta": 124.88}, "sites": [["Sr", "4i", 0.2475, 0, 0.7325], ["Gd", "2a", 0, 0, 0], ["Ta", "2d", 0, 0.5, 0.5], ["O", "4i", 0.2693, 0, 0.1754], ["O", "8j", 0.0529, 0.2631, 0.3221]], "relaxed_in": "r²SCAN", "starting_structure": "a calculated one from the Open Quantum Materials Database"}, "values": {"sites": {"Sr": {"Vzz_1e21_V_per_m2": -5.42, "asymmetry": 0.59, "isotope": "87Sr", "quadrupole_coupling_size_MHz": 39.9, "highest_NQR_line_MHz": 6.47}, "Gd": {"Vzz_1e21_V_per_m2": -7.36, "asymmetry": 0.25, "isotope": "155Gd", "quadrupole_coupling_size_MHz": 226, "highest_NQR_line_MHz": 114}, "Ta": {"Vzz_1e21_V_per_m2": -3.92, "asymmetry": 0.52, "isotope": "181Ta", "quadrupole_coupling_size_MHz": 300, "highest_NQR_line_MHz": 62.5}, "O1": {"Vzz_1e21_V_per_m2": 1.18, "asymmetry": 0.92, "Vzz_axis": "along b", "isotope": "17O", "quadrupole_coupling_size_MHz": 0.729, "highest_NQR_line_MHz": 0.195}, "O2": {"Vzz_1e21_V_per_m2": 0.92, "asymmetry": 0.87, "Vzz_axis": "at 76° to its shortest bond (to Ta)", "isotope": "17O", "quadrupole_coupling_size_MHz": 0.568, "highest_NQR_line_MHz": 0.153}}}, "ground_state": {"method": "r²SCAN", "program": "dft", "energy_above_hull_meV_per_atom": 10, "magnetic_order": "ferromagnetic", "kind_of_order_is_decided_in_this_method": false}, "notes_on_the_results": {"notes": ["By Löwdin's projections, O1's p orbital along the axis of Vzz holds 1.66 electrons, and the two across it 1.66 each on average; O2's p orbital along the axis of Vzz holds 1.66 electrons, and the two across it 1.66 each on average. These counts move charge from anions to cations, so they compare only between sites with like neighbours, and to about 0.03 electron. In our tests an imbalance of under 0.2 electron followed the gradient poorly.", "Where the asymmetry is near 1, Vzz's sign and axis say little.", "The remaining notes are on the crystal's structure and ground state.", "The crystal lies 10 meV per atom above another structure of this formula, one from the Materials Project in space group P2_1/c.", "The magnetic order is undecided, since the lowest states are too close to rank with confidence.", "The gap depends on the order: in r²SCAN and on the same k-points, another state, with opposed spins and no net moment, has a gap that is 0.18 eV wider."]}, "run_times": {"this_property": ["r²SCAN single point with electric field gradients (10 atoms, 384 k-points, spin-polarised): 34 s on 16 vCPUs (Intel Xeon).", "r²SCAN single point (10 atoms, 384 k-points, spin-polarised): 16 s on 16 vCPUs (AMD EPYC).", "Together these used 13 vCPU-minutes."]}}